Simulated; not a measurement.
{"material": "amorphous Sb₂₂Si₈Te₄₆.₉Se₂₃.₁", "family": "chalcogenide glasses", "design": {"Ge": 0, "As": 0, "Sb": 22, "Si": 8, "Ga": 0, "chalcogens": {"Te": 67, "Se": 33}}, "nominal_atomic_percent": {"Sb": 22, "Si": 8, "Te": 46.9, "Se": 23.1}, "method": "One small cell of this glass, which a learned potential quenched from the melt. r²SCAN-D3 in the DFT code relaxed the atoms without spin, in a cell whose volume the potential had set, and HSE06 was run on the result. A gap lies between a cell's highest filled and lowest empty levels at Γ. The gap without tail states leaves about four orbitals per hundred atoms out of each band. The formation energy is from the elements' crystals, with no correction. The quench is many orders of magnitude faster than any real melt's, and the glass has no hydrogen or pores, so a deposited film may be denser or lighter. This composition may crystallise or unmix when it is really melted. In tests r²SCAN-D3 lowered the potential's resting cells by 20 to 75 meV/atom, so the potential's structures are approximate. No glass with Sb and without Ge was compared with measurements. In such selenides this potential has given Sb four Se at 2.72 Å, where measured Ge–Ga–Sb–Se glasses have three at 2.58 Å, so this network may be its artefact.", "check_against_measurements": "None of these values has been checked against measurements.", "atoms_in_the_cell": {"Sb": 18, "Se": 19, "Si": 6, "Te": 38}, "shows_crystalline_order": false, "formation_energy_ev_per_atom": -0.084, "r2scan_gap_ev": 0.456, "r2scan_gap_without_tail_states_ev": 1.223, "hse06_gap_ev": 0.651, "hse06_gap_without_tail_states_ev": 1.56, "relaxation": {"converged": true, "steps": 13, "energy_change_ev": -2.207, "largest_force_left_ev_per_angstrom": 0.06}, "structure_from_the_learned_potential": {"cubic_cell_side_angstrom": 14.036, "positions_angstrom": {"Sb": [[3.523, 12.021, 12.009], [11.507, 6.595, 6.839], [7.242, 1.182, 11.107], [2.608, 3.033, 13.337], [1.632, 9.509, 4.463], [5.755, 0.276, 5.853], [10.844, 2.436, 7.659], [9.99, 10.285, 0.345], [12.49, 7.823, 2.926], [2.024, 5.78, 6.248], [10.297, 6.124, 0.365], [0.336, 13.973, 3.726], [12.586, 4.572, 13.348], [12.501, 9.998, 8.489], [2.835, 5.549, 10.188], [11.499, 0.449, 11.045], [5.95, 4.697, 3.33], [1.612, 1.948, 9.746]], "Se": [[11.496, 3.988, 10.727], [3.848, 3.238, 10.947], [9.932, 6.122, 4.64], [5.981, 11.442, 9.575], [4.029, 0.829, 13.639], [6.845, 7.702, 5.901], [11.608, 8.311, 13.788], [12.537, 4.08, 6.575], [0.935, 1.536, 1.43], [5.169, 0.816, 8.365], [4.349, 12.135, 6.215], [6.491, 7.775, 9.693], [1.374, 12.28, 13.506], [9.32, 6.02, 8.232], [13.791, 7.752, 5.218], [0.528, 1.817, 12.067], [0.78, 4.376, 9.155], [3.77, 8.879, 7.723], [8.935, 2.232, 12.827]], "Si": [[8.314, 5.952, 6.197], [4.873, 9.411, 9.666], [2.318, 13.899, 0.776], [4.411, 12.703, 8.419], [9.328, 3.919, 11.344], [5.462, 7.328, 7.692]], "Te": [[4.495, 4.966, 7.68], [8.322, 13.086, 6.03], [10.333, 9.562, 6.725], [11.451, 10.799, 4.312], [12.202, 11.827, 11.91], [10.49, 10.247, 10.466], [2.819, 12.778, 3.001], [7.165, 3.729, 5.846], [2.27, 6.854, 0.763], [4.692, 9.62, 1.811], [12.103, 3.079, 3.532], [13.127, 7.388, 9.203], [2.148, 12.508, 9.537], [7.302, 1.105, 2.129], [2.212, 3.527, 4.491], [13.656, 5.144, 2.23], [3.328, 7.126, 4.152], [12.878, 0.583, 8.56], [4.719, 2.147, 3.048], [6.764, 7.784, 1.668], [8.663, 6.231, 12.139], [9.122, 13.686, 9.711], [7.725, 9.648, 12.663], [0.656, 6.52, 12.506], [13.717, 11.803, 5.719], [3.408, 9.191, 11.695], [11.369, 2.007, 1.081], [4.558, 5.333, 0.299], [6.151, 12.057, 1.904], [10.101, 13.671, 1.867], [10.218, 0.996, 5.268], [7.643, 3.468, 9.522], [8.272, 3.753, 2.059], [1.481, 1.396, 6.002], [6.932, 12.236, 13.299], [8.914, 9.312, 2.789], [12.585, 12.019, 1.75], [0.53, 9.492, 1.827]]}}, "structure_relaxed_by_dft": {"cubic_cell_side_angstrom": 14.036, "positions_angstrom": {"Sb": [[3.504, 12.224, 11.633], [11.637, 6.158, 6.666], [7.123, 1.184, 10.959], [2.265, 2.939, 13.428], [1.949, 9.574, 4.599], [6.05, 0.469, 5.695], [10.747, 2.106, 7.803], [9.903, 10.431, 0.559], [12.698, 8.168, 3.174], [2.001, 5.833, 6.298], [10.566, 6.297, 0.546], [0.22, 13.943, 3.891], [12.617, 4.647, 13.206], [12.54, 9.771, 8.524], [2.764, 5.494, 10.138], [11.318, 0.366, 11.352], [5.754, 4.694, 3.771], [1.515, 1.867, 9.68]], "Se": [[11.317, 4.005, 10.891], [3.694, 3.257, 11.057], [9.886, 5.89, 4.524], [6.148, 11.321, 9.425], [3.881, 0.88, 13.65], [6.875, 7.492, 5.91], [11.704, 8.607, 0.013], [12.525, 3.671, 6.684], [0.692, 1.463, 1.259], [5.408, 0.689, 8.322], [4.935, 12.086, 5.91], [6.394, 7.572, 9.741], [1.442, 12.2, 13.238], [9.516, 5.945, 8.17], [13.99, 8.071, 5.485], [0.361, 1.847, 11.985], [0.801, 4.293, 8.92], [3.846, 8.806, 7.691], [8.661, 2.183, 12.901]], "Si": [[8.407, 5.769, 6.184], [4.956, 9.359, 9.649], [2.127, 13.858, 0.662], [4.689, 12.564, 8.119], [9.167, 4.007, 11.582], [5.473, 7.186, 7.671]], "Te": [[4.391, 4.873, 7.691], [8.485, 13.051, 5.772], [10.485, 9.392, 6.637], [11.531, 10.832, 4.391], [11.976, 11.652, 11.978], [10.435, 10.157, 10.318], [2.691, 12.847, 2.931], [7.307, 3.509, 5.881], [2.258, 6.864, 0.267], [4.676, 9.671, 2.014], [12.515, 3.505, 3.351], [13.17, 7.106, 9.199], [2.332, 12.23, 8.927], [6.745, 1.274, 2.128], [1.769, 3.471, 4.686], [0.048, 5.497, 1.915], [3.381, 7.088, 4.18], [12.854, 0.465, 8.913], [4.274, 2.345, 3.207], [6.734, 7.568, 1.775], [8.536, 6.207, 12.65], [9.166, 13.73, 9.679], [7.797, 9.94, 12.76], [0.403, 6.659, 12.055], [13.72, 11.865, 5.809], [3.635, 9.408, 11.756], [10.91, 2.747, 1.254], [4.611, 5.461, 0.187], [6.346, 11.786, 2.215], [10.562, 14.026, 1.437], [10.475, 0.825, 5.271], [7.527, 3.668, 9.699], [7.376, 3.95, 1.553], [1.746, 1.193, 6.251], [6.856, 12.386, 13.558], [8.836, 9.005, 2.825], [12.814, 12.281, 1.759], [0.703, 9.752, 2.055]]}}, "run_times": ["a learned potential's quench at 0.5 K/ps in LAMMPS, 4 melts to a run, 4 runs (399 to 401 atoms): 5,829 to 6,168 s each on 4 vCPUs (AMD EPYC).", "a learned potential's quench of 6 small cells in LAMMPS (81 atoms): 359 s on 4 vCPUs (AMD EPYC).", "r²SCAN-D3 relaxation, 6 runs (80 to 83 atoms): 243 to 746 s each on 16 vCPUs (AMD EPYC, Intel Xeon).", "r²SCAN-D3 single point, 6 runs (80 to 83 atoms): 10 to 30 s each on 16 vCPUs (AMD EPYC, Intel Xeon).", "HSE06 single point, 6 runs (80 to 83 atoms): 42 to 90 s each on 16 vCPUs (AMD EPYC, Intel Xeon)."]}